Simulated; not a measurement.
{"material": "amorphous Si₃N₄ on 4H-SiC", "family": "amorphous insulators on GaN and silicon carbide", "design": {"channel": "4H-SiC", "host": "Si", "guest": "Si", "share": 0.4, "nitrogen": 1}, "what": "one periodic stack of amorphous Si₃N₄ and 4H-SiC(0001), with two interfaces", "formula": "C120H24N80Si174", "method": "Quenched from the melt with the learned potential PET-MAD, and partly relaxed in r²SCAN with the channel's inner planes held. The barriers use this stack's line-up, HSE06 edges for the channel, and dielectric-dependent PBE0 edges for the vibrating glass. The channel is two mirrored halves, whose backs are capped with hydrogen and face each other across a gap.", "check_against_measurements": {"summary": "Barriers for holes were compared with 18 photoemission values from three groups, mostly of simple oxides on GaN. A change of insulator within one group's values was 0.63 eV off, against 1.03 eV for predicting no change, but among the metal oxides alone it was hardly better than predicting no change. Barriers for electrons failed the same check (1.6 eV off, no better than no change), and oxynitrides, the interface's own dipole and the other properties are unchecked.", "properties": {"barrier for holes": {"bar": "missed, with an error in a change of 0.63 eV, where 0.5 was allowed and predicting no change gives 1.03", "least_change_taken_as_resolved": "0.65 eV"}}, "failed": {"barrier for electrons": "an error in a change of 1.63 eV, against a bar of 0.50 and 1.60 for predicting no change"}}, "known_limit": "Against 12 measured cases on GaN and SiC, ten of this method's conduction edges were within about 0.8 eV, as often high as low. MgO's was about 3 eV too low, and that of an oxide of Al and Ti 1.5 eV too high. So a change in the barrier for electrons between insulators was no better than predicting none.", "caveats": ["By our own rule, a cell is partly crystallised if its cations' strongest Bragg peak is over half a perfect crystal's. Glassy ones have 0.15 to 0.4 of it, and some lie between.", "The hybrid's gaps of these glasses can miss those of real films by about 2 eV either way. Silica's is 9.9 eV against a measured 8.9 (Afanas'ev and Stesmans, 2000), and MgO's barriers on GaN are 2.3 eV for holes and 0.1 for electrons, against a measured 1.2 and 2.8 (Supardan and colleagues, 2019)."], "quench_ps": 13.8, "partly_crystallised": false, "strongest_bragg_peak_of_the_cations": 0.235, "barriers_ev": {"electrons": 0.987, "holes": 0.531}, "r2scan_gap_at_one_k_point_ev": 1.919, "largest_force_left_ev_angstrom": 0.083, "structure_from_learned_potential": {"lattice_angstrom": [[9.228, 5.328, 0.0], [-9.228, 5.328, 0.0], [0.0, 0.0, 44.672]], "sites_fractional": [["Si", 0.9998, 0.5016, 0.6122], ["Si", 0.1701, 0.8362, 0.6139], ["Si", 0.9973, 0.9933, 0.6132], ["Si", 0.1671, 0.3371, 0.6115], ["Si", 0.3361, 0.6737, 0.6132], ["Si", 0.3278, 0.1656, 0.6136], ["Si", 0.4959, 0.4976, 0.6142], ["Si", 0.6629, 0.8272, 0.6141], ["Si", 0.5037, 0.0078, 0.613], ["Si", 0.6681, 0.3323, 0.6152], ["Si", 0.832, 0.6598, 0.6111], ["Si", 0.837, 0.1651, 0.616], ["C", 0.1676, 0.6689, 0.5998], ["C", 0.3339, 0.0028, 0.5988], ["C", 0.1624, 0.1655, 0.5989], ["C", 0.3343, 0.5042, 0.5987], ["C", 0.5031, 0.8381, 0.5992], ["C", 0.4992, 0.3316, 0.6012], ["C", 0.6642, 0.6626, 0.599], ["C", 0.8308, 0.9965, 0.6011], ["C", 0.6723, 0.1696, 0.6005], ["C", 0.8313, 0.4951, 0.5985], ["C", 0.0009, 0.8299, 0.5986], ["C", 0.9985, 0.3329, 0.5993], ["Si", 0.1671, 0.6674, 0.5572], ["Si", 0.3331, 0.0006, 0.557], ["Si", 0.1656, 0.166, 0.5569], ["Si", 0.3339, 0.5013, 0.5569], ["Si", 0.5009, 0.8343, 0.5571], ["Si", 0.5, 0.333, 0.5578], ["Si", 0.6656, 0.6657, 0.557], ["Si", 0.8326, 0.9996, 0.5578], ["Si", 0.6681, 0.1674, 0.5576], ["Si", 0.8325, 0.4986, 0.5566], ["Si", 0.0008, 0.833, 0.5568], ["Si", 0.9992, 0.3327, 0.557], ["C", 0.1667, 0.5, 0.5431], ["C", 0.3333, 0.8333, 0.5431], ["C", 0.1667, 1.0, 0.5431], ["C", 0.3333, 0.3333, 0.5431], ["C", 0.5, 0.6667, 0.5431], ["C", 0.5, 0.1667, 0.5431], ["C", 0.6667, 0.5, 0.5431], ["C", 0.8333, 0.8333, 0.5431], ["C", 0.6667, 1.0, 0.5431], ["C", 0.8333, 0.3333, 0.5431], ["C", 0.0, 0.6667, 0.5431], ["C", 0.0, 0.1667, 0.5431], ["Si", 0.1667, 0.5, 0.5007], ["Si", 0.3333, 0.8333, 0.5007], ["Si", 0.1667, 1.0, 0.5007], ["Si", 0.3333, 0.3333, 0.5007], ["Si", 0.5, 0.6667, 0.5007], ["Si", 0.5, 0.1667, 0.5007], ["Si", 0.6667, 0.5, 0.5007], ["Si", 0.8333, 0.8333, 0.5007], ["Si", 0.6667, 1.0, 0.5007], ["Si", 0.8333, 0.3333, 0.5007], ["Si", 0.0, 0.6667, 0.5007], ["Si", 0.0, 0.1667, 0.5007], ["C", 0.1667, 0.6667, 0.4866], ["C", 0.3333, 0.0, 0.4866], ["C", 0.1667, 0.1667, 0.4866], ["C", 0.3333, 0.5, 0.4866], ["C", 0.5, 0.8333, 0.4866], ["C", 0.5, 0.3333, 0.4866], ["C", 0.6667, 0.6667, 0.4866], ["C", 0.8333, 0.0, 0.4866], ["C", 0.6667, 0.1667, 0.4866], ["C", 0.8333, 0.5, 0.4866], ["C", 0.0, 0.8333, 0.4866], ["C", 0.0, 0.3333, 0.4866], ["Si", 0.1667, 0.6667, 0.4444], ["Si", 0.3333, 0.0, 0.4444], ["Si", 0.1667, 0.1667, 0.4444], ["Si", 0.3333, 0.5, 0.4444], ["Si", 0.5, 0.8333, 0.4444], ["Si", 0.5, 0.3333, 0.4444], ["Si", 0.6667, 0.6667, 0.4444], ["Si", 0.8333, 0.0, 0.4444], ["Si", 0.6667, 0.1667, 0.4444], ["Si", 0.8333, 0.5, 0.4444], ["Si", 0.0, 0.8333, 0.4444], ["Si", 0.0, 0.3333, 0.4444], ["C", 1.0, 0.5, 0.4304], ["C", 0.1667, 0.8333, 0.4304], ["C", 0.0, 0.0, 0.4304], ["C", 0.1667, 0.3333, 0.4304], ["C", 0.3333, 0.6667, 0.4304], ["C", 0.3333, 0.1667, 0.4304], ["C", 0.5, 0.5, 0.4304], ["C", 0.6667, 0.8333, 0.4304], ["C", 0.5, 1.0, 0.4304], ["C", 0.6667, 0.3333, 0.4304], ["C", 0.8333, 0.6667, 0.4304], ["C", 0.8333, 0.1667, 0.4304], ["Si", 1.0, 0.5, 0.388], ["Si", 0.1667, 0.8333, 0.388], ["Si", 0.0, 0.0, 0.388], ["Si", 0.1667, 0.3333, 0.388], ["Si", 0.3333, 0.6667, 0.388], ["Si", 0.3333, 0.1667, 0.388], ["Si", 0.5, 0.5, 0.388], ["Si", 0.6667, 0.8333, 0.388], ["Si", 0.5, 1.0, 0.388], ["Si", 0.6667, 0.3333, 0.388], ["Si", 0.8333, 0.6667, 0.388], ["Si", 0.8333, 0.1667, 0.388], ["C", 0.1667, 0.6667, 0.3739], ["C", 0.3333, 0.0, 0.3739], ["C", 0.1667, 0.1667, 0.3739], ["C", 0.3333, 0.5, 0.3739], ["C", 0.5, 0.8333, 0.3739], ["C", 0.5, 0.3333, 0.3739], ["C", 0.6667, 0.6667, 0.3739], ["C", 0.8333, 0.0, 0.3739], ["C", 0.6667, 0.1667, 0.3739], ["C", 0.8333, 0.5, 0.3739], ["C", 0.0, 0.8333, 0.3739], ["C", 0.0, 0.3333, 0.3739], ["H", 0.1667, 0.6667, 0.3499], ["H", 0.3333, 0.0, 0.3499], ["H", 0.1667, 0.1667, 0.3499], ["H", 0.3333, 0.5, 0.3499], ["H", 0.5, 0.8333, 0.3499], ["H", 0.5, 0.3333, 0.3499], ["H", 0.6667, 0.6667, 0.3499], ["H", 0.8333, 0.0, 0.3499], ["H", 0.6667, 0.1667, 0.3499], ["H", 0.8333, 0.5, 0.3499], ["H", 0.0, 0.8333, 0.3499], ["H", 0.0, 0.3333, 0.3499], ["Si", 0.0058, 0.5053, 0.9976], ["Si", 0.1654, 0.8358, 0.0013], ["Si", 0.0012, 0.0042, 0.0007], ["Si", 0.1685, 0.3349, 0.9996], ["Si", 0.34, 0.6699, 0.9961], ["Si", 0.3315, 0.1663, 0.9994], ["Si", 0.5129, 0.4991, 0.9972], ["Si", 0.6686, 0.8351, 0.9998], ["Si", 0.4993, 0.0049, 0.0025], ["Si", 0.6773, 0.3364, 0.9992], ["Si", 0.8394, 0.6743, 0.0006], ["Si", 0.8346, 0.1664, 0.0011], ["C", 0.1729, 0.6699, 0.0127], ["C", 0.332, 0.0018, 0.0153], ["C", 0.1683, 0.1694, 0.0142], ["C", 0.3414, 0.503, 0.0115], ["C", 0.5017, 0.8357, 0.0129], ["C", 0.5045, 0.3314, 0.0123], ["C", 0.6684, 0.6682, 0.0139], ["C", 0.8344, 0.0008, 0.0148], ["C", 0.6707, 0.1699, 0.015], ["C", 0.8376, 0.5046, 0.0132], ["C", 0.002, 0.8375, 0.0155], ["C", 0.0019, 0.3354, 0.0135], ["Si", 0.1682, 0.6668, 0.0555], ["Si", 0.3326, 0.0004, 0.0569], ["Si", 0.167, 0.1671, 0.0564], ["Si", 0.3354, 0.5012, 0.055], ["Si", 0.4997, 0.8327, 0.0559], ["Si", 0.5008, 0.3332, 0.0556], ["Si", 0.6664, 0.6666, 0.0562], ["Si", 0.8335, 0.9999, 0.0567], ["Si", 0.6677, 0.1679, 0.0569], ["Si", 0.8341, 0.5006, 0.0559], ["Si", 0.0002, 0.834, 0.057], ["Si", 0.0005, 0.334, 0.0559], ["C", 0.1667, 0.5, 0.0703], ["C", 0.3333, 0.8333, 0.0703], ["C", 0.1667, 1.0, 0.0703], ["C", 0.3333, 0.3333, 0.0703], ["C", 0.5, 0.6667, 0.0703], ["C", 0.5, 0.1667, 0.0703], ["C", 0.6667, 0.5, 0.0703], ["C", 0.8333, 0.8333, 0.0703], ["C", 0.6667, 1.0, 0.0703], ["C", 0.8333, 0.3333, 0.0703], ["C", 0.0, 0.6667, 0.0703], ["C", 0.0, 0.1667, 0.0703], ["Si", 0.1667, 0.5, 0.1127], ["Si", 0.3333, 0.8333, 0.1127], ["Si", 0.1667, 1.0, 0.1127], ["Si", 0.3333, 0.3333, 0.1127], ["Si", 0.5, 0.6667, 0.1127], ["Si", 0.5, 0.1667, 0.1127], ["Si", 0.6667, 0.5, 0.1127], ["Si", 0.8333, 0.8333, 0.1127], ["Si", 0.6667, 1.0, 0.1127], ["Si", 0.8333, 0.3333, 0.1127], ["Si", 0.0, 0.6667, 0.1127], ["Si", 0.0, 0.1667, 0.1127], ["C", 0.1667, 0.6667, 0.1268], ["C", 0.3333, 0.0, 0.1268], ["C", 0.1667, 0.1667, 0.1268], ["C", 0.3333, 0.5, 0.1268], ["C", 0.5, 0.8333, 0.1268], ["C", 0.5, 0.3333, 0.1268], ["C", 0.6667, 0.6667, 0.1268], ["C", 0.8333, 0.0, 0.1268], ["C", 0.6667, 0.1667, 0.1268], ["C", 0.8333, 0.5, 0.1268], ["C", 0.0, 0.8333, 0.1268], ["C", 0.0, 0.3333, 0.1268], ["Si", 0.1667, 0.6667, 0.1691], ["Si", 0.3333, 0.0, 0.1691], ["Si", 0.1667, 0.1667, 0.1691], ["Si", 0.3333, 0.5, 0.1691], ["Si", 0.5, 0.8333, 0.1691], ["Si", 0.5, 0.3333, 0.1691], ["Si", 0.6667, 0.6667, 0.1691], ["Si", 0.8333, 0.0, 0.1691], ["Si", 0.6667, 0.1667, 0.1691], ["Si", 0.8333, 0.5, 0.1691], ["Si", 0.0, 0.8333, 0.1691], ["Si", 0.0, 0.3333, 0.1691], ["C", 1.0, 0.5, 0.1831], ["C", 0.1667, 0.8333, 0.1831], ["C", 0.0, 0.0, 0.1831], ["C", 0.1667, 0.3333, 0.1831], ["C", 0.3333, 0.6667, 0.1831], ["C", 0.3333, 0.1667, 0.1831], ["C", 0.5, 0.5, 0.1831], ["C", 0.6667, 0.8333, 0.1831], ["C", 0.5, 1.0, 0.1831], ["C", 0.6667, 0.3333, 0.1831], ["C", 0.8333, 0.6667, 0.1831], ["C", 0.8333, 0.1667, 0.1831], ["Si", 1.0, 0.5, 0.2255], ["Si", 0.1667, 0.8333, 0.2255], ["Si", 0.0, 0.0, 0.2255], ["Si", 0.1667, 0.3333, 0.2255], ["Si", 0.3333, 0.6667, 0.2255], ["Si", 0.3333, 0.1667, 0.2255], ["Si", 0.5, 0.5, 0.2255], ["Si", 0.6667, 0.8333, 0.2255], ["Si", 0.5, 1.0, 0.2255], ["Si", 0.6667, 0.3333, 0.2255], ["Si", 0.8333, 0.6667, 0.2255], ["Si", 0.8333, 0.1667, 0.2255], ["C", 0.1667, 0.6667, 0.2396], ["C", 0.3333, 0.0, 0.2396], ["C", 0.1667, 0.1667, 0.2396], ["C", 0.3333, 0.5, 0.2396], ["C", 0.5, 0.8333, 0.2396], ["C", 0.5, 0.3333, 0.2396], ["C", 0.6667, 0.6667, 0.2396], ["C", 0.8333, 0.0, 0.2396], ["C", 0.6667, 0.1667, 0.2396], ["C", 0.8333, 0.5, 0.2396], ["C", 0.0, 0.8333, 0.2396], ["C", 0.0, 0.3333, 0.2396], ["H", 0.1667, 0.6667, 0.2635], ["H", 0.3333, 0.0, 0.2635], ["H", 0.1667, 0.1667, 0.2635], ["H", 0.3333, 0.5, 0.2635], ["H", 0.5, 0.8333, 0.2635], ["H", 0.5, 0.3333, 0.2635], ["H", 0.6667, 0.6667, 0.2635], ["H", 0.8333, 0.0, 0.2635], ["H", 0.6667, 0.1667, 0.2635], ["H", 0.8333, 0.5, 0.2635], ["H", 0.0, 0.8333, 0.2635], ["H", 0.0, 0.3333, 0.2635], ["Si", 0.8435, 0.6742, 0.8975], ["Si", 0.3125, 0.156, 0.717], ["N", 0.7127, 0.2016, 0.8022], ["Si", 0.5178, 0.036, 0.7222], ["N", 0.5175, 0.773, 0.7451], ["N", 0.5008, 0.0242, 0.6513], ["Si", 0.8431, 0.141, 0.6929], ["Si", 0.361, 0.7195, 0.723], ["N", 0.934, 0.4502, 0.76], ["N", 0.7899, 0.5188, 0.9183], ["N", 0.3707, 0.8098, 0.8304], ["N", 0.3927, 0.0847, 0.8066], ["N", 0.1543, 0.9975, 0.7054], ["Si", 0.2898, 0.154, 0.7905], ["Si", 0.6619, 0.826, 0.8919], ["N", 0.0139, 0.5085, 0.9606], ["Si", 0.9967, 0.4895, 0.7236], ["Si", 0.0056, 0.8538, 0.9486], ["N", 0.9298, 0.3624, 0.9059], ["N", 0.3334, 0.9039, 0.918], ["N", 0.8527, 0.7083, 0.9626], ["Si", 0.4309, 0.4435, 0.8326], ["Si", 0.0322, 0.6795, 0.8379], ["N", 0.4116, 0.4797, 0.7592], ["N", 0.1601, 0.8639, 0.9632], ["N", 0.9579, 0.0865, 0.709], ["N", 0.6689, 0.8178, 0.854], ["N", 0.986, 0.8462, 0.9095], ["N", 0.7999, 0.1318, 0.9624], ["N", 0.3883, 0.3193, 0.8616], ["N", 0.9468, 0.7992, 0.747], ["N", 0.6519, 0.3301, 0.8556], ["Si", 0.5877, 0.1758, 0.6749], ["N", 0.2119, 0.5791, 0.9093], ["Si", 0.9551, 0.148, 0.7782], ["N", 0.6189, 0.3307, 0.7717], ["Si", 0.8429, 0.5064, 0.6668], ["N", 0.462, 0.4901, 0.653], ["N", 0.0028, 0.2253, 0.8104], ["N", 0.2681, 0.289, 0.7033], ["Si", 0.8242, 0.7962, 0.6632], ["N", 0.8085, 0.0209, 0.7627], ["Si", 0.3454, 0.7453, 0.9226], ["N", 0.9882, 0.4923, 0.6513], ["Si", 0.2507, 0.4033, 0.7798], ["N", 0.0084, 0.3467, 0.7025], ["N", 0.3909, 0.8723, 0.7044], ["Si", 0.5121, 0.3903, 0.7554], ["Si", 0.549, 0.1465, 0.7852], ["N", 0.6958, 0.7, 0.9082], ["Si", 0.5117, 0.7744, 0.8334], ["N", 0.6615, 0.7929, 0.6531], ["N", 0.1467, 0.8731, 0.8431], ["N", 0.8829, 0.5415, 0.705], ["Si", 0.1047, 0.5897, 0.7735], ["N", 0.2066, 0.5353, 0.7934], ["Si", 0.4867, 0.9853, 0.8961], ["Si", 0.2577, 0.3119, 0.8861], ["Si", 0.1036, 0.257, 0.719], ["Si", 0.4923, 0.2447, 0.8755], ["N", 0.4684, 0.1565, 0.7045], ["N", 0.1071, 0.2738, 0.7568], ["Si", 0.0901, 0.4697, 0.8835], ["N", 0.1759, 0.3325, 0.9614], ["N", 0.0705, 0.7072, 0.7947], ["Si", 0.8183, 0.1826, 0.8962], ["Si", 0.251, 0.2484, 0.9394], ["N", 0.3295, 0.4113, 0.9178], ["Si", 0.3579, 0.8626, 0.6664], ["Si", 0.9752, 0.9321, 0.7184], ["Si", 0.6146, 0.4004, 0.9343], ["N", 0.6984, 0.3233, 0.9582], ["N", 0.3925, 0.5835, 0.8385], ["Si", 0.0209, 0.3581, 0.663], ["N", 0.1753, 0.62, 0.7358], ["Si", 0.4818, 0.6551, 0.6669], ["N", 0.4438, 0.0587, 0.8661], ["Si", 0.5156, 0.6154, 0.735], ["Si", 0.7154, 0.7501, 0.8218], ["Si", 0.993, 0.1975, 0.8462], ["Si", 0.2534, 0.6124, 0.829], ["Si", 0.3253, 0.9972, 0.9489], ["N", 0.6233, 0.5549, 0.8262], ["N", 0.612, 0.8061, 0.801], ["N", 0.5387, 0.0191, 0.7597], ["N", 0.6505, 0.1183, 0.9114], ["Si", 0.1581, 0.9934, 0.6664], ["N", 0.1992, 0.862, 0.6532], ["N", 0.1254, 0.3375, 0.8685], ["N", 0.3544, 0.2019, 0.7537], ["N", 0.8367, 0.7886, 0.7001], ["Si", 0.8857, 0.4455, 0.9357], ["N", 0.6392, 0.5504, 0.7334], ["Si", 0.2489, 0.4894, 0.9388], ["N", 0.2948, 0.1678, 0.6522], ["N", 0.9877, 0.9536, 0.6514], ["Si", 0.6308, 0.9119, 0.7693], ["N", 0.3139, 0.3206, 0.805], ["N", 0.6813, 0.833, 0.9602], ["N", 0.8511, 0.4615, 0.8192], ["N", 0.8284, 0.6448, 0.6497], ["N", 0.4889, 0.027, 0.9648], ["N", 0.499, 0.2706, 0.9122], ["N", 0.6844, 0.3383, 0.6553], ["N", 0.1652, 0.1498, 0.9072], ["Si", 0.6521, 0.1438, 0.9491], ["Si", 0.3356, 0.9538, 0.8365], ["Si", 0.0076, 0.0093, 0.8951], ["N", 0.5045, 0.8288, 0.8991], ["Si", 0.0443, 0.9502, 0.8303], ["N", 0.1683, 0.3527, 0.6503], ["N", 0.9864, 0.0019, 0.961], ["N", 0.1123, 0.0138, 0.7933], ["N", 0.6801, 0.121, 0.701], ["N", 0.5678, 0.5078, 0.9589], ["Si", 0.7601, 0.2764, 0.8371], ["Si", 0.6897, 0.6829, 0.9474], ["Si", 0.3052, 0.3302, 0.6661], ["N", 0.1085, 0.5792, 0.8517], ["Si", 0.0072, 0.8234, 0.783], ["N", 0.8399, 0.0158, 0.9072], ["N", 0.8774, 0.641, 0.8613], ["N", 0.8905, 0.809, 0.8125], ["N", 0.0071, 0.0422, 0.8566], ["N", 0.8712, 0.1878, 0.655], ["Si", 0.8206, 0.6524, 0.7235], ["N", 0.3477, 0.6602, 0.9568], ["N", 0.317, 0.1551, 0.9602], ["Si", 0.8292, 0.9978, 0.9483], ["Si", 0.7385, 0.5014, 0.8412], ["Si", 0.7913, 0.3765, 0.7848], ["N", 0.8293, 0.1883, 0.858], ["N", 0.362, 0.7094, 0.6517], ["N", 0.4201, 0.6143, 0.7026]]}, "structure_after_r2scan": {"lattice_angstrom": [[9.228, 5.328, 0.0], [-9.228, 5.328, 0.0], [0.0, 0.0, 44.672]], "sites_fractional": [["Si", 0.9979, 0.5005, 0.6125], ["Si", 0.1685, 0.8351, 0.614], ["Si", 0.9947, 0.9916, 0.6135], ["Si", 0.165, 0.3359, 0.6116], ["Si", 0.3341, 0.6723, 0.6133], ["Si", 0.3253, 0.1639, 0.6138], ["Si", 0.494, 0.496, 0.6143], ["Si", 0.661, 0.8256, 0.6143], ["Si", 0.5019, 0.0064, 0.6131], ["Si", 0.6659, 0.3309, 0.6154], ["Si", 0.8304, 0.6583, 0.6114], ["Si", 0.8348, 0.1637, 0.6161], ["C", 0.1656, 0.6673, 0.5999], ["C", 0.3323, 0.0015, 0.5989], ["C", 0.1604, 0.1642, 0.5991], ["C", 0.3329, 0.503, 0.5988], ["C", 0.5013, 0.8368, 0.5993], ["C", 0.4975, 0.3302, 0.6013], ["C", 0.663, 0.6616, 0.5991], ["C", 0.8291, 0.9955, 0.6011], ["C", 0.6705, 0.1685, 0.6005], ["C", 0.8298, 0.4941, 0.5986], ["C", 0.9992, 0.8289, 0.5987], ["C", 0.9967, 0.3319, 0.5993], ["Si", 0.1667, 0.6671, 0.5572], ["Si", 0.3329, 0.0005, 0.557], ["Si", 0.1651, 0.1656, 0.557], ["Si", 0.3336, 0.5012, 0.5569], ["Si", 0.5009, 0.8342, 0.5572], ["Si", 0.4997, 0.3327, 0.5578], ["Si", 0.6654, 0.6654, 0.5571], ["Si", 0.8322, 0.9992, 0.5578], ["Si", 0.6678, 0.1672, 0.5576], ["Si", 0.8322, 0.4983, 0.5567], ["Si", 0.0006, 0.8326, 0.5569], ["Si", 0.9989, 0.3326, 0.557], ["C", 0.1667, 0.5, 0.5431], ["C", 0.3333, 0.8333, 0.5431], ["C", 0.1667, 1.0, 0.5431], ["C", 0.3333, 0.3333, 0.5431], ["C", 0.5, 0.6667, 0.5431], ["C", 0.5, 0.1667, 0.5431], ["C", 0.6667, 0.5, 0.5431], ["C", 0.8333, 0.8333, 0.5431], ["C", 0.6667, 1.0, 0.5431], ["C", 0.8333, 0.3333, 0.5431], ["C", 0.0, 0.6667, 0.5431], ["C", 0.0, 0.1667, 0.5431], ["Si", 0.1667, 0.5, 0.5007], ["Si", 0.3333, 0.8333, 0.5007], ["Si", 0.1667, 1.0, 0.5007], ["Si", 0.3333, 0.3333, 0.5007], ["Si", 0.5, 0.6667, 0.5007], ["Si", 0.5, 0.1667, 0.5007], ["Si", 0.6667, 0.5, 0.5007], ["Si", 0.8333, 0.8333, 0.5007], ["Si", 0.6667, 1.0, 0.5007], ["Si", 0.8333, 0.3333, 0.5007], ["Si", 0.0, 0.6667, 0.5007], ["Si", 0.0, 0.1667, 0.5007], ["C", 0.1667, 0.6667, 0.4866], ["C", 0.3333, 0.0, 0.4866], ["C", 0.1667, 0.1667, 0.4866], ["C", 0.3333, 0.5, 0.4866], ["C", 0.5, 0.8333, 0.4866], ["C", 0.5, 0.3333, 0.4866], ["C", 0.6667, 0.6667, 0.4866], ["C", 0.8333, 0.0, 0.4866], ["C", 0.6667, 0.1667, 0.4866], ["C", 0.8333, 0.5, 0.4866], ["C", 0.0, 0.8333, 0.4866], ["C", 0.0, 0.3333, 0.4866], ["Si", 0.1667, 0.6667, 0.4444], ["Si", 0.3333, 0.0, 0.4444], ["Si", 0.1667, 0.1667, 0.4444], ["Si", 0.3333, 0.5, 0.4444], ["Si", 0.5, 0.8333, 0.4444], ["Si", 0.5, 0.3333, 0.4444], ["Si", 0.6667, 0.6667, 0.4444], ["Si", 0.8333, 0.0, 0.4444], ["Si", 0.6667, 0.1667, 0.4444], ["Si", 0.8333, 0.5, 0.4444], ["Si", 0.0, 0.8333, 0.4444], ["Si", 0.0, 0.3333, 0.4444], ["C", 1.0, 0.5, 0.4304], ["C", 0.1667, 0.8333, 0.4304], ["C", 0.0, 0.0, 0.4304], ["C", 0.1667, 0.3333, 0.4304], ["C", 0.3333, 0.6667, 0.4304], ["C", 0.3333, 0.1667, 0.4304], ["C", 0.5, 0.5, 0.4304], ["C", 0.6667, 0.8333, 0.4304], ["C", 0.5, 1.0, 0.4304], ["C", 0.6667, 0.3333, 0.4304], ["C", 0.8333, 0.6667, 0.4304], ["C", 0.8333, 0.1667, 0.4304], ["Si", 1.0, 0.5, 0.388], ["Si", 0.1667, 0.8333, 0.388], ["Si", 0.0, 0.0, 0.388], ["Si", 0.1667, 0.3333, 0.388], ["Si", 0.3333, 0.6667, 0.388], ["Si", 0.3333, 0.1667, 0.388], ["Si", 0.5, 0.5, 0.388], ["Si", 0.6667, 0.8333, 0.388], ["Si", 0.5, 1.0, 0.388], ["Si", 0.6667, 0.3333, 0.388], ["Si", 0.8333, 0.6667, 0.388], ["Si", 0.8333, 0.1667, 0.388], ["C", 0.1667, 0.6667, 0.3739], ["C", 0.3333, 0.0, 0.3739], ["C", 0.1667, 0.1667, 0.3739], ["C", 0.3333, 0.5, 0.3739], ["C", 0.5, 0.8333, 0.3739], ["C", 0.5, 0.3333, 0.3739], ["C", 0.6667, 0.6667, 0.3739], ["C", 0.8333, 0.0, 0.3739], ["C", 0.6667, 0.1667, 0.3739], ["C", 0.8333, 0.5, 0.3739], ["C", 0.0, 0.8333, 0.3739], ["C", 0.0, 0.3333, 0.3739], ["H", 0.1667, 0.6667, 0.3499], ["H", 0.3333, 0.0, 0.3499], ["H", 0.1667, 0.1667, 0.3499], ["H", 0.3333, 0.5, 0.3499], ["H", 0.5, 0.8333, 0.3499], ["H", 0.5, 0.3333, 0.3499], ["H", 0.6667, 0.6667, 0.3499], ["H", 0.8333, 0.0, 0.3499], ["H", 0.6667, 0.1667, 0.3499], ["H", 0.8333, 0.5, 0.3499], ["H", 0.0, 0.8333, 0.3499], ["H", 0.0, 0.3333, 0.3499], ["Si", 0.0042, 0.5042, 0.9979], ["Si", 0.1651, 0.8355, 0.0014], ["Si", 0.0006, 0.0036, 0.0009], ["Si", 0.1674, 0.3345, 0.9999], ["Si", 0.3385, 0.6686, 0.9966], ["Si", 0.331, 0.1663, 0.9997], ["Si", 0.5117, 0.4981, 0.9975], ["Si", 0.6676, 0.8339, 1.0], ["Si", 0.4984, 0.0042, 0.0026], ["Si", 0.6762, 0.3352, 0.9996], ["Si", 0.8387, 0.6731, 0.0008], ["Si", 0.8333, 0.1651, 0.0012], ["C", 0.1718, 0.6693, 0.0128], ["C", 0.3314, 0.0014, 0.0154], ["C", 0.1676, 0.169, 0.0144], ["C", 0.3403, 0.5022, 0.0118], ["C", 0.5013, 0.8353, 0.0129], ["C", 0.5038, 0.3307, 0.0125], ["C", 0.6676, 0.6674, 0.014], ["C", 0.8338, 1.0, 0.0149], ["C", 0.67, 0.1691, 0.0152], ["C", 0.8365, 0.5036, 0.0135], ["C", 0.0016, 0.837, 0.0156], ["C", 0.0007, 0.3347, 0.0135], ["Si", 0.1679, 0.6668, 0.0555], ["Si", 0.3324, 0.0002, 0.0569], ["Si", 0.1666, 0.1668, 0.0564], ["Si", 0.3352, 0.501, 0.0552], ["Si", 0.4996, 0.8327, 0.0559], ["Si", 0.5007, 0.333, 0.0557], ["Si", 0.6662, 0.6664, 0.0562], ["Si", 0.8334, 0.9998, 0.0567], ["Si", 0.6676, 0.1677, 0.0569], ["Si", 0.8337, 0.5004, 0.0559], ["Si", 0.0001, 0.8339, 0.057], ["Si", 0.0, 0.3336, 0.0559], ["C", 0.1667, 0.5, 0.0703], ["C", 0.3333, 0.8333, 0.0703], ["C", 0.1667, 1.0, 0.0703], ["C", 0.3333, 0.3333, 0.0703], ["C", 0.5, 0.6667, 0.0703], ["C", 0.5, 0.1667, 0.0703], ["C", 0.6667, 0.5, 0.0703], ["C", 0.8333, 0.8333, 0.0703], ["C", 0.6667, 1.0, 0.0703], ["C", 0.8333, 0.3333, 0.0703], ["C", 0.0, 0.6667, 0.0703], ["C", 0.0, 0.1667, 0.0703], ["Si", 0.1667, 0.5, 0.1127], ["Si", 0.3333, 0.8333, 0.1127], ["Si", 0.1667, 1.0, 0.1127], ["Si", 0.3333, 0.3333, 0.1127], ["Si", 0.5, 0.6667, 0.1127], ["Si", 0.5, 0.1667, 0.1127], ["Si", 0.6667, 0.5, 0.1127], ["Si", 0.8333, 0.8333, 0.1127], ["Si", 0.6667, 1.0, 0.1127], ["Si", 0.8333, 0.3333, 0.1127], ["Si", 0.0, 0.6667, 0.1127], ["Si", 0.0, 0.1667, 0.1127], ["C", 0.1667, 0.6667, 0.1268], ["C", 0.3333, 0.0, 0.1268], ["C", 0.1667, 0.1667, 0.1268], ["C", 0.3333, 0.5, 0.1268], ["C", 0.5, 0.8333, 0.1268], ["C", 0.5, 0.3333, 0.1268], ["C", 0.6667, 0.6667, 0.1268], ["C", 0.8333, 0.0, 0.1268], ["C", 0.6667, 0.1667, 0.1268], ["C", 0.8333, 0.5, 0.1268], ["C", 0.0, 0.8333, 0.1268], ["C", 0.0, 0.3333, 0.1268], ["Si", 0.1667, 0.6667, 0.1691], ["Si", 0.3333, 0.0, 0.1691], ["Si", 0.1667, 0.1667, 0.1691], ["Si", 0.3333, 0.5, 0.1691], ["Si", 0.5, 0.8333, 0.1691], ["Si", 0.5, 0.3333, 0.1691], ["Si", 0.6667, 0.6667, 0.1691], ["Si", 0.8333, 0.0, 0.1691], ["Si", 0.6667, 0.1667, 0.1691], ["Si", 0.8333, 0.5, 0.1691], ["Si", 0.0, 0.8333, 0.1691], ["Si", 0.0, 0.3333, 0.1691], ["C", 1.0, 0.5, 0.1831], ["C", 0.1667, 0.8333, 0.1831], ["C", 0.0, 0.0, 0.1831], ["C", 0.1667, 0.3333, 0.1831], ["C", 0.3333, 0.6667, 0.1831], ["C", 0.3333, 0.1667, 0.1831], ["C", 0.5, 0.5, 0.1831], ["C", 0.6667, 0.8333, 0.1831], ["C", 0.5, 1.0, 0.1831], ["C", 0.6667, 0.3333, 0.1831], ["C", 0.8333, 0.6667, 0.1831], ["C", 0.8333, 0.1667, 0.1831], ["Si", 1.0, 0.5, 0.2255], ["Si", 0.1667, 0.8333, 0.2255], ["Si", 0.0, 0.0, 0.2255], ["Si", 0.1667, 0.3333, 0.2255], ["Si", 0.3333, 0.6667, 0.2255], ["Si", 0.3333, 0.1667, 0.2255], ["Si", 0.5, 0.5, 0.2255], ["Si", 0.6667, 0.8333, 0.2255], ["Si", 0.5, 1.0, 0.2255], ["Si", 0.6667, 0.3333, 0.2255], ["Si", 0.8333, 0.6667, 0.2255], ["Si", 0.8333, 0.1667, 0.2255], ["C", 0.1667, 0.6667, 0.2396], ["C", 0.3333, 0.0, 0.2396], ["C", 0.1667, 0.1667, 0.2396], ["C", 0.3333, 0.5, 0.2396], ["C", 0.5, 0.8333, 0.2396], ["C", 0.5, 0.3333, 0.2396], ["C", 0.6667, 0.6667, 0.2396], ["C", 0.8333, 0.0, 0.2396], ["C", 0.6667, 0.1667, 0.2396], ["C", 0.8333, 0.5, 0.2396], ["C", 0.0, 0.8333, 0.2396], ["C", 0.0, 0.3333, 0.2396], ["H", 0.1667, 0.6667, 0.2635], ["H", 0.3333, 0.0, 0.2635], ["H", 0.1667, 0.1667, 0.2635], ["H", 0.3333, 0.5, 0.2635], ["H", 0.5, 0.8333, 0.2635], ["H", 0.5, 0.3333, 0.2635], ["H", 0.6667, 0.6667, 0.2635], ["H", 0.8333, 0.0, 0.2635], ["H", 0.6667, 0.1667, 0.2635], ["H", 0.8333, 0.5, 0.2635], ["H", 0.0, 0.8333, 0.2635], ["H", 0.0, 0.3333, 0.2635], ["Si", 0.8423, 0.6714, 0.8977], ["Si", 0.3086, 0.1523, 0.7171], ["N", 0.7095, 0.1981, 0.8025], ["Si", 0.5147, 0.0326, 0.7223], ["N", 0.5116, 0.7672, 0.7457], ["N", 0.4981, 0.0215, 0.6515], ["Si", 0.8394, 0.1379, 0.6929], ["Si", 0.3572, 0.7166, 0.7231], ["N", 0.9304, 0.4463, 0.7601], ["N", 0.7886, 0.5167, 0.9188], ["N", 0.3677, 0.8044, 0.8312], ["N", 0.3914, 0.0813, 0.807], ["N", 0.1494, 0.9942, 0.7057], ["Si", 0.2874, 0.1489, 0.7907], ["Si", 0.6591, 0.8209, 0.8919], ["N", 0.0105, 0.5073, 0.9609], ["Si", 0.993, 0.4871, 0.7237], ["Si", 0.005, 0.8525, 0.9487], ["N", 0.929, 0.3581, 0.9065], ["N", 0.3349, 0.9033, 0.9184], ["N", 0.8524, 0.7078, 0.963], ["Si", 0.4291, 0.4392, 0.8327], ["Si", 0.0302, 0.6761, 0.8381], ["N", 0.4052, 0.4725, 0.7596], ["N", 0.1605, 0.8655, 0.9633], ["N", 0.9528, 0.0834, 0.7093], ["N", 0.6652, 0.8127, 0.8542], ["N", 0.9842, 0.8436, 0.9097], ["N", 0.7973, 0.1284, 0.9626], ["N", 0.3887, 0.3171, 0.862], ["N", 0.9416, 0.7951, 0.7474], ["N", 0.6528, 0.3282, 0.8564], ["Si", 0.5844, 0.1728, 0.675], ["N", 0.2102, 0.5759, 0.9099], ["Si", 0.9491, 0.1473, 0.7782], ["N", 0.6149, 0.3261, 0.7719], ["Si", 0.839, 0.5033, 0.667], ["N", 0.4585, 0.4871, 0.6532], ["N", 0.0069, 0.2233, 0.8103], ["N", 0.2637, 0.2854, 0.7035], ["Si", 0.8202, 0.7929, 0.6636], ["N", 0.8041, 0.0174, 0.7628], ["Si", 0.3438, 0.7431, 0.9228], ["N", 0.9842, 0.4894, 0.6515], ["Si", 0.2432, 0.395, 0.7804], ["N", 0.0041, 0.3436, 0.7027], ["N", 0.3875, 0.8689, 0.7044], ["Si", 0.5074, 0.385, 0.7558], ["Si", 0.5457, 0.1423, 0.7853], ["N", 0.695, 0.6973, 0.9084], ["Si", 0.5081, 0.7683, 0.8334], ["N", 0.6577, 0.7894, 0.6534], ["N", 0.1457, 0.8698, 0.8435], ["N", 0.8783, 0.5384, 0.7053], ["Si", 0.1014, 0.5854, 0.7738], ["N", 0.2013, 0.529, 0.7937], ["Si", 0.4868, 0.9827, 0.8961], ["Si", 0.2572, 0.3089, 0.8861], ["Si", 0.099, 0.2537, 0.719], ["Si", 0.4921, 0.2415, 0.8757], ["N", 0.4653, 0.1534, 0.7046], ["N", 0.1017, 0.2684, 0.7567], ["Si", 0.0885, 0.4659, 0.8838], ["N", 0.1758, 0.3321, 0.9617], ["N", 0.0683, 0.703, 0.795], ["Si", 0.8178, 0.1791, 0.8962], ["Si", 0.2475, 0.2452, 0.9397], ["N", 0.3281, 0.4079, 0.9179], ["Si", 0.3549, 0.8603, 0.6665], ["Si", 0.97, 0.929, 0.7188], ["Si", 0.6127, 0.3969, 0.9345], ["N", 0.6977, 0.3214, 0.9585], ["N", 0.389, 0.5783, 0.8386], ["Si", 0.0179, 0.3559, 0.663], ["N", 0.1714, 0.6161, 0.7361], ["Si", 0.4777, 0.6518, 0.667], ["N", 0.444, 0.0559, 0.8661], ["Si", 0.5082, 0.6087, 0.7355], ["Si", 0.7133, 0.7465, 0.8218], ["Si", 0.9929, 0.1949, 0.8462], ["Si", 0.2497, 0.6069, 0.8292], ["Si", 0.3258, 0.9988, 0.9487], ["N", 0.6211, 0.5511, 0.8264], ["N", 0.611, 0.804, 0.8012], ["N", 0.5344, 0.0144, 0.7598], ["N", 0.6503, 0.1148, 0.9114], ["Si", 0.1539, 0.9901, 0.6667], ["N", 0.1967, 0.8602, 0.6534], ["N", 0.124, 0.3337, 0.8689], ["N", 0.3509, 0.1964, 0.7538], ["N", 0.8318, 0.7853, 0.7005], ["Si", 0.8833, 0.4418, 0.9359], ["N", 0.6341, 0.5466, 0.7341], ["Si", 0.25, 0.4877, 0.9389], ["N", 0.2895, 0.1646, 0.6524], ["N", 0.9835, 0.9503, 0.6518], ["Si", 0.6266, 0.9069, 0.7693], ["N", 0.3122, 0.3146, 0.8053], ["N", 0.6817, 0.8309, 0.9604], ["N", 0.848, 0.4583, 0.8193], ["N", 0.8253, 0.6422, 0.65], ["N", 0.4883, 0.0286, 0.965], ["N", 0.4982, 0.2648, 0.9126], ["N", 0.682, 0.3359, 0.6556], ["N", 0.1633, 0.147, 0.9075], ["Si", 0.6512, 0.1417, 0.949], ["Si", 0.3343, 0.9502, 0.8367], ["Si", 0.0069, 0.0064, 0.8951], ["N", 0.5033, 0.8254, 0.8996], ["Si", 0.0432, 0.9462, 0.8305], ["N", 0.1655, 0.3512, 0.6505], ["N", 0.9848, 0.0002, 0.9612], ["N", 0.1114, 0.0078, 0.7936], ["N", 0.6765, 0.1175, 0.7012], ["N", 0.5685, 0.5056, 0.9593], ["Si", 0.7585, 0.2734, 0.8373], ["Si", 0.6897, 0.6807, 0.9475], ["Si", 0.3013, 0.3274, 0.6663], ["N", 0.1057, 0.5749, 0.8522], ["Si", 0.0049, 0.8194, 0.7832], ["N", 0.8389, 0.0125, 0.9073], ["N", 0.8757, 0.6386, 0.8615], ["N", 0.8885, 0.8052, 0.8128], ["N", 0.0063, 0.0393, 0.8568], ["N", 0.8688, 0.1858, 0.6551], ["Si", 0.8155, 0.6489, 0.7239], ["N", 0.3464, 0.6584, 0.9572], ["N", 0.316, 0.155, 0.9605], ["Si", 0.8277, 0.9955, 0.9483], ["Si", 0.737, 0.4986, 0.8414], ["Si", 0.7873, 0.3727, 0.785], ["N", 0.8291, 0.1855, 0.858], ["N", 0.359, 0.7075, 0.6519], ["N", 0.4167, 0.6116, 0.7027]]}, "definitions": "The barrier for holes is the channel's valence edge less the insulator's, and that for electrons is the insulator's conduction edge less the channel's. By our own rule, the glass's valence edge passes over one filled level for every 20 anions, which in oxides usually puts it 0.2 to 0.7 eV under the highest, and with nitrogen can put it further. Its conduction edge passes over up to as many empty levels that are spread over fewer than ten atoms.", "run_times": ["r²SCAN and HSE06 on the channel's crystal (8 atoms): 8 s on 16 vCPUs (Intel Xeon).", "melt, quench and vibrations of the glass with PET-MAD, 6 runs (133 atoms): 1,193 to 2,616 s each on 4 vCPUs (AMD EPYC, Intel Xeon).", "r²SCAN relaxation of the glass in the DFT code, 4 runs (133 atoms): 79 to 290 s each on 16 vCPUs (AMD EPYC, Intel Xeon).", "levels of the glass in the DFT code, once with HSE06 and twice with dielectric-dependent PBE0, 4 runs (133 atoms): 159 to 554 s each on 16 vCPUs (AMD EPYC).", "r²SCAN relaxation of the glass in the DFT code, with no result, 2 runs: 426 to 489 s each on 16 vCPUs (AMD EPYC, Intel Xeon).", "melt and quench of the insulator on the channel with PET-MAD, 10 runs (302 atoms): 826 to 3,247 s each on 16 vCPUs (AMD EPYC, Intel Xeon).", "r²SCAN relaxation of the stack in the DFT code, 10 runs (398 atoms): 139 to 497 s each on 16 vCPUs (AMD EPYC, Intel Xeon)."]}